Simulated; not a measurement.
{"formula": "La2NiRhO6", "space_group": "C2/m", "property": "Bader charges", "method": {"name": "r²SCAN+U (U = 2.4 eV on Ni), with Bader's analysis of the density", "program": "our DFT code", "known_error": "In our tests on over 100 crystals, our DFT code's and VASP's mean charges of an element differed by 0.01 e in the median, and by about 0.3 e at most, in perchlorates, where our DFT code's match a calculation with all the electrons."}, "notes": ["A Bader charge is not an oxidation state: in a salt it's usually smaller, and in an alloy it also counts how the atoms share the space.", "Our own script averages the atoms' charges, and gives any maximum of the density on a bond between two like atoms of a non-metal or metalloid to those atoms.", "Electrons between the atoms, as in an electride, count as an atom's unless the density has a maximum there.", "The remaining notes are on the crystal's structure and ground state.", "r²SCAN+U can choose the wrong magnetic order, or give one to a crystal that really has none."], "caution": "The crystal's structure or ground state is in some doubt; see the notes after the results.", "structure": {"cell": {"a": 9.726, "b": 5.463, "c": 5.611, "beta": 124.9}, "sites": [["La", "4i", 0.2508, 0, 0.7438], ["Ni", "2a", 0, 0, 0], ["Rh", "2d", 0, 0.5, 0.5], ["O", "4i", 0.2513, 0, 0.1627], ["O", "8j", 0.0512, 0.2509, 0.307]], "relaxed_in": "r²SCAN+U (U = 2.4 eV on Ni)", "starting_structure": "a calculated one from the Alexandria database"}, "values": {"mean_charges_e": {"La": 2.16, "Ni": 1.35, "Rh": 1.58, "O": -1.21}, "mean_basin_volumes_Å3": {"La": 17.6, "Ni": 8.2, "Rh": 10.5, "O": 11.4}}, "ground_state": {"method": "r²SCAN+U", "program": "our DFT code", "energy_above_hull_meV_per_atom": 10, "magnetic_order": "ferromagnetic"}, "notes_on_the_results": {"notes": ["The remaining notes are on the crystal's structure and ground state.", "The crystal lies 10 meV per atom above another structure of this formula, one from the Materials Project in space group P2_1/c.", "The crystal comes out as a metal with its U, which suits insulators: a U favours moments, and an order of charges or orbitals that would open a gap can be missed.", "The ground state leaves out spin–orbit coupling, which is strong on Rh, and can change or remove the moments, and with them the order and any gap."]}, "run_times": {"this_property": ["Our DFT code, r²SCAN+U single point with Bader charges (10 atoms, 1,024 k-points, spin-polarised): 31 s on 16 vCPUs (AMD EPYC)."]}}